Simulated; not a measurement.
{"formula": "La3Ni2Ga3", "space_group": "P-62m", "property": "Bader charges", "method": {"name": "r²SCAN, with Bader's analysis of the density", "program": "our DFT code", "known_error": "In our tests on over 100 crystals, our DFT code's and VASP's mean charges of an element differed by 0.01 e in the median, and by about 0.3 e at most, in perchlorates, where our DFT code's match a calculation with all the electrons."}, "notes": ["A Bader charge is not an oxidation state: in a salt it's usually smaller, and in an alloy it also counts how the atoms share the space.", "Our own script averages the atoms' charges, and gives any maximum of the density on a bond between two like atoms of a non-metal or metalloid to those atoms.", "Electrons between the atoms, as in an electride, count as an atom's unless the density has a maximum there."], "structure": {"cell": {"a": 7.141, "c": 4.042}, "sites": [["La", "3f", 0.4032, 0, 0], ["Ni", "2d", "1/3", "2/3", 0.5], ["Ga", "3g", 0.7594, 0, 0.5]], "relaxed_in": "r²SCAN", "starting_structure": "a guess, made by putting other elements into a known structure and scaling its cell"}, "values": {"mean_charges_e": {"La": 1.25, "Ni": -0.89, "Ga": -0.66}, "mean_basin_volumes_Å3": {"La": 22.6, "Ni": 18.8, "Ga": 24.4}}, "ground_state": {"method": "r²SCAN", "program": "our DFT code", "energy_above_hull_meV_per_atom": 182, "magnetic_order": "none"}, "notes_on_the_results": {"notes": ["The remaining notes are on the crystal's structure and ground state.", "Another structure of this formula, one from Alexandria in space group C2/m, lies 137 meV per atom below the crystal."]}, "run_times": {"this_property": ["Our DFT code, r²SCAN single point with Bader charges (8 atoms, 588 k-points): 53 s on 4 vCPUs (Intel Xeon)."]}}